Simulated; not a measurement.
{"formula": "GdAlO3", "space_group": "Pnma", "property": "shifts of the vibrations at Γ with pressure", "method": {"name": "harmonic modes at Γ, from force constants by displacements in r²SCAN, in cells with 2% less and more volume, with the shape and atoms relaxed, in the same magnetic order", "program": "The DFT code, with our own scripts for the modes and their slopes", "known_error": "We haven't tested a magnet's slopes against measurement, but in 14 insulators without moments, half of 62 measured slopes, all under 10 cm⁻¹ per GPa, were met within 0.4."}, "notes": ["A Grüneisen parameter is −d ln ν/d ln V, and a slope is that times the frequency over the bulk modulus, both at zero pressure and 0 K.", "In our tests, two codes' Grüneisen parameters differed by up to 0.15 for lines above 170 cm⁻¹, and mostly by up to 0.4 for those from 90 to 150, and none under 90 was compared. For a line near 90 cm⁻¹ that pressure softens fast, they were −5.9 and −4.4.", "Polar modes are taken at their transverse frequencies.", "The remaining notes are on the crystal's structure and ground state.", "The gap in r²SCAN is typically 20 to 30% too narrow, by our tests.", "r²SCAN can choose the wrong magnetic order, or give one to a crystal that really has none."], "structure": {"cell": {"a": 5.307, "b": 7.444, "c": 5.247}, "sites": [["Gd", "4c", 0.0396, 0.25, 0.4911], ["Al", "4a", 0, 0, 0], ["O", "4c", 0.4849, 0.25, 0.5742], ["O", "8d", 0.2147, 0.5395, 0.7152]], "relaxed_in": "r²SCAN", "starting_structure": "a measured one from the Crystallography Open Database"}, "values": {"highest_mode_slope_cm-1_per_GPa": 6.0, "highest_mode_gruneisen_parameter": 1.62, "least_gruneisen_parameter_of_modes_from_50_cm-1": -1.29, "modes": [{"frequency_cm-1": 96, "symmetry": "Au", "allowed_in": "neither Raman nor infrared", "gruneisen_parameter": 1.3, "slope_cm-1_per_GPa": 0.6, "kinetic_energy_and_motion": "Gd 96%"}, {"frequency_cm-1": 96, "symmetry": "Ag", "allowed_in": "Raman", "gruneisen_parameter": -0.5, "slope_cm-1_per_GPa": -0.2, "kinetic_energy_and_motion": "Gd 94%"}, {"frequency_cm-1": 112, "symmetry": "B2g", "allowed_in": "Raman", "gruneisen_parameter": 1.1, "slope_cm-1_per_GPa": 0.6, "kinetic_energy_and_motion": "Gd 99%"}, {"frequency_cm-1": 126, "symmetry": "B1u", "allowed_in": "infrared", "gruneisen_parameter": 1.1, "slope_cm-1_per_GPa": 0.7, "kinetic_energy_and_motion": "Gd 93%"}, {"frequency_cm-1": 129, "symmetry": "B3u", "allowed_in": "infrared", "gruneisen_parameter": 2.0, "slope_cm-1_per_GPa": 1.3, "kinetic_energy_and_motion": "Gd 90%"}, {"frequency_cm-1": 143, "symmetry": "B3g", "allowed_in": "Raman", "gruneisen_parameter": 1.6, "slope_cm-1_per_GPa": 1.1, "kinetic_energy_and_motion": "Gd 99%"}, {"frequency_cm-1": 145, "symmetry": "Ag", "allowed_in": "Raman", "gruneisen_parameter": 1.4, "slope_cm-1_per_GPa": 1.0, "kinetic_energy_and_motion": "Gd 91%"}, {"frequency_cm-1": 148, "symmetry": "B2g", "allowed_in": "Raman", "gruneisen_parameter": 0.7, "slope_cm-1_per_GPa": 0.5, "kinetic_energy_and_motion": "Gd 100%"}, {"frequency_cm-1": 175, "symmetry": "B1g", "allowed_in": "Raman", "gruneisen_parameter": 0.28, "slope_cm-1_per_GPa": 0.2, "kinetic_energy_and_motion": "Gd 85%"}, {"frequency_cm-1": 200, "symmetry": "B2u", "allowed_in": "infrared", "gruneisen_parameter": 1.85, "slope_cm-1_per_GPa": 1.8, "kinetic_energy_and_motion": "O 53%, Gd 30%, Al 16%"}, {"frequency_cm-1": 201, "symmetry": "B3u", "allowed_in": "infrared", "gruneisen_parameter": 0.87, "slope_cm-1_per_GPa": 0.9, "kinetic_energy_and_motion": "O 49%, Gd 34%, Al 17%"}, {"frequency_cm-1": 205, "symmetry": "B1u", "allowed_in": "infrared", "gruneisen_parameter": 2.01, "slope_cm-1_per_GPa": 2.0, "kinetic_energy_and_motion": "O 51%, Gd 31%, Al 18%"}, {"frequency_cm-1": 213, "symmetry": "B1g", "allowed_in": "Raman", "gruneisen_parameter": 0.01, "slope_cm-1_per_GPa": 0.0, "kinetic_energy_and_motion": "O 91%"}, {"frequency_cm-1": 230, "symmetry": "B2g", "allowed_in": "Raman", "gruneisen_parameter": -1.29, "slope_cm-1_per_GPa": -1.5, "kinetic_energy_and_motion": "O 100%"}, {"frequency_cm-1": 232, "symmetry": "Ag", "allowed_in": "Raman", "gruneisen_parameter": 0.23, "slope_cm-1_per_GPa": 0.3, "kinetic_energy_and_motion": "O 87%"}, {"frequency_cm-1": 244, "symmetry": "Au", "allowed_in": "neither Raman nor infrared", "gruneisen_parameter": 1.38, "slope_cm-1_per_GPa": 1.7, "kinetic_energy_and_motion": "O 64%, Al 33%"}, {"frequency_cm-1": 257, "symmetry": "B2u", "allowed_in": "infrared", "gruneisen_parameter": 1.06, "slope_cm-1_per_GPa": 1.4, "kinetic_energy_and_motion": "O 56%, Al 43%"}, {"frequency_cm-1": 320, "symmetry": "Ag", "allowed_in": "Raman", "gruneisen_parameter": 0.54, "slope_cm-1_per_GPa": 0.8, "kinetic_energy_and_motion": "O 99%"}, {"frequency_cm-1": 330, "symmetry": "B3u", "allowed_in": "infrared", "gruneisen_parameter": 1.2, "slope_cm-1_per_GPa": 2.0, "kinetic_energy_and_motion": "O 81%, Al 19%"}, {"frequency_cm-1": 336, "symmetry": "B1u", "allowed_in": "infrared", "gruneisen_parameter": 0.91, "slope_cm-1_per_GPa": 1.5, "kinetic_energy_and_motion": "O 78%, Al 20%"}, {"frequency_cm-1": 351, "symmetry": "Au", "allowed_in": "neither Raman nor infrared", "gruneisen_parameter": 1.15, "slope_cm-1_per_GPa": 2.0, "kinetic_energy_and_motion": "Al 59%, O 40%"}, {"frequency_cm-1": 359, "symmetry": "Au", "allowed_in": "neither Raman nor infrared", "gruneisen_parameter": 0.87, "slope_cm-1_per_GPa": 1.5, "kinetic_energy_and_motion": "O 58%, Al 42%"}, {"frequency_cm-1": 367, "symmetry": "Ag", "allowed_in": "Raman", "gruneisen_parameter": 0.54, "slope_cm-1_per_GPa": 1.0, "kinetic_energy_and_motion": "O 99%"}, {"frequency_cm-1": 370, "symmetry": "B3u", "allowed_in": "infrared", "gruneisen_parameter": 1.26, "slope_cm-1_per_GPa": 2.3, "kinetic_energy_and_motion": "O 58%, Al 42%"}, {"frequency_cm-1": 383, "symmetry": "B1u", "allowed_in": "infrared", "gruneisen_parameter": 0.9, "slope_cm-1_per_GPa": 1.7, "kinetic_energy_and_motion": "O 83%, Al 16%"}, {"frequency_cm-1": 388, "symmetry": "B3g", "allowed_in": "Raman", "gruneisen_parameter": 1.15, "slope_cm-1_per_GPa": 2.2, "kinetic_energy_and_motion": "O 99%"}, {"frequency_cm-1": 395, "symmetry": "B1g", "allowed_in": "Raman", "gruneisen_parameter": 1.55, "slope_cm-1_per_GPa": 3.0, "kinetic_energy_and_motion": "O 97%"}, {"frequency_cm-1": 403, "symmetry": "B3u", "allowed_in": "infrared", "gruneisen_parameter": 1.68, "slope_cm-1_per_GPa": 3.4, "kinetic_energy_and_motion": "O 63%, Al 33%"}, {"frequency_cm-1": 410, "symmetry": "B2g", "allowed_in": "Raman", "gruneisen_parameter": 1.37, "slope_cm-1_per_GPa": 2.8, "kinetic_energy_and_motion": "O 99%"}, {"frequency_cm-1": 429, "symmetry": "B2u", "allowed_in": "infrared", "gruneisen_parameter": 1.35, "slope_cm-1_per_GPa": 2.9, "kinetic_energy_and_motion": "Al 55%, O 44%"}, {"frequency_cm-1": 432, "symmetry": "Au", "allowed_in": "neither Raman nor infrared", "gruneisen_parameter": 1.52, "slope_cm-1_per_GPa": 3.3, "kinetic_energy_and_motion": "O 52%, Al 48%; stretches Al–O"}, {"frequency_cm-1": 436, "symmetry": "B2u", "allowed_in": "infrared", "gruneisen_parameter": 1.49, "slope_cm-1_per_GPa": 3.2, "kinetic_energy_and_motion": "Al 62%, O 38%; stretches Al–O"}, {"frequency_cm-1": 436, "symmetry": "B3u", "allowed_in": "infrared", "gruneisen_parameter": 1.57, "slope_cm-1_per_GPa": 3.4, "kinetic_energy_and_motion": "Al 64%, O 36%; stretches Al–O"}, {"frequency_cm-1": 438, "symmetry": "B1u", "allowed_in": "infrared", "gruneisen_parameter": 1.76, "slope_cm-1_per_GPa": 3.8, "kinetic_energy_and_motion": "O 57%, Al 42%; stretches Al–O"}, {"frequency_cm-1": 459, "symmetry": "B1u", "allowed_in": "infrared", "gruneisen_parameter": 1.3, "slope_cm-1_per_GPa": 3.0, "kinetic_energy_and_motion": "O 65%, Al 35%; stretches Al–O"}, {"frequency_cm-1": 468, "symmetry": "B1g", "allowed_in": "Raman", "gruneisen_parameter": 2.94, "slope_cm-1_per_GPa": 6.8, "kinetic_energy_and_motion": "O 100%; stretches Al–O"}, {"frequency_cm-1": 470, "symmetry": "B3g", "allowed_in": "Raman", "gruneisen_parameter": 2.86, "slope_cm-1_per_GPa": 6.7, "kinetic_energy_and_motion": "O 100%; stretches Al–O"}, {"frequency_cm-1": 475, "symmetry": "Ag", "allowed_in": "Raman", "gruneisen_parameter": 2.76, "slope_cm-1_per_GPa": 6.5, "kinetic_energy_and_motion": "O 100%; stretches Al–O"}, {"frequency_cm-1": 487, "symmetry": "B2u", "allowed_in": "infrared", "gruneisen_parameter": 1.56, "slope_cm-1_per_GPa": 3.8, "kinetic_energy_and_motion": "Al 97%; stretches Al–O"}, {"frequency_cm-1": 489, "symmetry": "B1u", "allowed_in": "infrared", "gruneisen_parameter": 1.37, "slope_cm-1_per_GPa": 3.3, "kinetic_energy_and_motion": "Al 90%; stretches Al–O"}, {"frequency_cm-1": 492, "symmetry": "Au", "allowed_in": "neither Raman nor infrared", "gruneisen_parameter": 1.53, "slope_cm-1_per_GPa": 3.7, "kinetic_energy_and_motion": "Al 96%; stretches Al–O"}, {"frequency_cm-1": 508, "symmetry": "B2g", "allowed_in": "Raman", "gruneisen_parameter": 0.64, "slope_cm-1_per_GPa": 1.6, "kinetic_energy_and_motion": "O 100%"}, {"frequency_cm-1": 516, "symmetry": "B3g", "allowed_in": "Raman", "gruneisen_parameter": 0.95, "slope_cm-1_per_GPa": 2.4, "kinetic_energy_and_motion": "O 100%"}, {"frequency_cm-1": 530, "symmetry": "Ag", "allowed_in": "Raman", "gruneisen_parameter": 1.01, "slope_cm-1_per_GPa": 2.7, "kinetic_energy_and_motion": "O 100%"}, {"frequency_cm-1": 547, "symmetry": "B3u", "allowed_in": "infrared", "gruneisen_parameter": 1.1, "slope_cm-1_per_GPa": 3.0, "kinetic_energy_and_motion": "Al 60%, O 37%; stretches Al–O"}, {"frequency_cm-1": 552, "symmetry": "B1u", "allowed_in": "infrared", "gruneisen_parameter": 0.76, "slope_cm-1_per_GPa": 2.1, "kinetic_energy_and_motion": "Al 57%, O 39%"}, {"frequency_cm-1": 576, "symmetry": "B2g", "allowed_in": "Raman", "gruneisen_parameter": 0.91, "slope_cm-1_per_GPa": 2.6, "kinetic_energy_and_motion": "O 100%"}, {"frequency_cm-1": 611, "symmetry": "Au", "allowed_in": "neither Raman nor infrared", "gruneisen_parameter": 2.5, "slope_cm-1_per_GPa": 7.6, "kinetic_energy_and_motion": "O 87%; stretches Al–O"}, {"frequency_cm-1": 618, "symmetry": "B2u", "allowed_in": "infrared", "gruneisen_parameter": 2.36, "slope_cm-1_per_GPa": 7.2, "kinetic_energy_and_motion": "O 92%; stretches Al–O"}, {"frequency_cm-1": 632, "symmetry": "B3u", "allowed_in": "infrared", "gruneisen_parameter": 2.05, "slope_cm-1_per_GPa": 6.4, "kinetic_energy_and_motion": "O 93%; stretches Al–O"}, {"frequency_cm-1": 639, "symmetry": "Au", "allowed_in": "neither Raman nor infrared", "gruneisen_parameter": 2.25, "slope_cm-1_per_GPa": 7.1, "kinetic_energy_and_motion": "O 93%; stretches Al–O"}, {"frequency_cm-1": 646, "symmetry": "B2u", "allowed_in": "infrared", "gruneisen_parameter": 2.02, "slope_cm-1_per_GPa": 6.5, "kinetic_energy_and_motion": "O 93%; stretches Al–O"}, {"frequency_cm-1": 662, "symmetry": "B3u", "allowed_in": "infrared", "gruneisen_parameter": 0.76, "slope_cm-1_per_GPa": 2.5, "kinetic_energy_and_motion": "O 59%, Al 41%"}, {"frequency_cm-1": 662, "symmetry": "B1u", "allowed_in": "infrared", "gruneisen_parameter": 1.96, "slope_cm-1_per_GPa": 6.4, "kinetic_energy_and_motion": "O 94%; stretches Al–O"}, {"frequency_cm-1": 664, "symmetry": "B1g", "allowed_in": "Raman", "gruneisen_parameter": 1.53, "slope_cm-1_per_GPa": 5.0, "kinetic_energy_and_motion": "O 98%; stretches Al–O"}, {"frequency_cm-1": 714, "symmetry": "B2g", "allowed_in": "Raman", "gruneisen_parameter": 1.66, "slope_cm-1_per_GPa": 5.9, "kinetic_energy_and_motion": "O 100%; stretches Al–O"}, {"frequency_cm-1": 746, "symmetry": "B3g", "allowed_in": "Raman", "gruneisen_parameter": 1.62, "slope_cm-1_per_GPa": 6.0, "kinetic_energy_and_motion": "O 100%; stretches Al–O"}], "bulk_modulus_GPa": 202, "percent_change_of_axes_for_1_percent_of_volume": {"a": 0.43, "b": 0.32, "c": 0.25}}, "measured": ["Measured: bulk modulus 203 GPa (perovskite, isotropic aggregate).", "Measured: bulk modulus 191 GPa (orthorhombic perovskite, single crystal, single-crystal XRD).", "Measured: bulk modulus 203 GPa."], "ground_state": {"method": "r²SCAN", "program": "dft", "energy_above_hull_meV_per_atom": 0, "magnetic_order": "antiferromagnetic"}, "notes_on_the_results": {"notes": ["A separate calculation of its harmonic spectrum, by frozen waves, found no imaginary mode at its own wavevectors."]}, "run_times": {"this_property": ["r²SCAN relaxation in a fixed cell, 6 runs (20 atoms, 200 k-points, spin-polarised): from 26 s (2 steps) to 53 s (4 steps) on 16 vCPUs, summing to 4.4 min.", "r²SCAN finite-difference Γ-point phonons with their ground state, 3 runs (20 atoms, 54 k-points, spin-polarised): 7.2 to 7.6 min each on 16 vCPUs (AMD EPYC), summing to 22 min.", "Together these used 7.1 vCPU-hours."]}}